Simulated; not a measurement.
{"formula": "Mg2In9Ga", "space_group": "P4/mmm", "property": "orbital make-up of the electronic states", "method": {"name": "r²SCAN, with Löwdin's projections of the states", "program": "our DFT code", "known_error": "In our tests on 61 crystals, our DFT code and VASP agreed within 0.05 eV on a centre and 1 point on a share nine times in ten, but another choice of orbitals often changes a share by 10 to 60% of itself, and typically moves a centre by 0.1 eV, or by 0.3 for an early metal's d and 0.7 for a metal's p."}, "notes": ["Our DFT code projects the states on free atoms' orbitals, made orthogonal by Löwdin's method, and our own script averages over energy, so counts and shares are approximate.", "A shell's centre is the mean energy of the middle 80% of its filled states, over all its element's atoms, and its marks are the means around their 10% and 90% points. Its count includes its share of the bonds, so a formally empty shell has one too.", "Energies are from the Fermi level, and states are counted down to −17 eV. A shell may have gaps between its marks, so its centre is a mean and needn't be a level. Weight in a distant band can pull a mark far out, and the centre too.", "Densities of states are of both spins, and are converged to about 5%, except beside narrow peaks and in dips. Those at the Fermi level are averaged over about 0.1 eV, so beside a steep edge they take in its tail.", "The rest of the states lies in shells that aren't named, such as most elements' outer s, or in no orbital, as between the atoms. Most metals' empty p shells aren't projected on, so their neighbours' counts and shares take in part of that weight.", "These states are calculated without spin–orbit coupling, which would split In 5p."], "structure": {"cell": {"a": 4.55, "c": 14.085}, "sites": [["Mg", "2g", 0, 0, 0.3338], ["In", "1c", 0.5, 0.5, 0], ["In", "2e", 0, 0.5, 0.5], ["In", "2h", 0.5, 0.5, 0.3341], ["In", "4i", 0, 0.5, 0.1669], ["Ga", "1a", 0, 0, 0]], "relaxed_in": "r²SCAN", "starting_structure": "a calculated one from the Alexandria database"}, "values": {"filled_shells": {"In 5s": {"electrons_per_atom": 1.3, "centre_eV": -4.8, "lower_mark_eV": -8.6, "upper_mark_eV": -1.0}, "In 5p": {"electrons_per_atom": 2.0, "centre_eV": -3.54, "lower_mark_eV": -7.8, "upper_mark_eV": -0.6}, "Ga 4s": {"electrons_per_atom": 1.5, "centre_eV": -4.78, "lower_mark_eV": -8.7, "upper_mark_eV": -1.1}, "Ga 4p": {"electrons_per_atom": 1.7, "centre_eV": -3.6, "lower_mark_eV": -8.0, "upper_mark_eV": -0.6}}, "states_at_the_fermi_level_per_eV_per_atom": 0.4, "mean_states_per_eV_per_atom_in_ranges_from_the_fermi_level": {"−1.5 to 0 eV": 0.4, "−0.3 to 0 eV": 0.43, "0 to 0.3 eV": 0.38, "0 to 1.5 eV": 0.42}, "shares_at_the_fermi_level_percent": {"In 5p": 56, "In 5s": 25, "Ga 4p": 6, "Ga 4s": 3, "the rest": 10}, "states_at_the_fermi_level_per_eV_per_atom_of_its_element": {"In 5s": 0.13, "In 5p": 0.29, "Ga 4s": 0.15, "Ga 4p": 0.31}}, "ground_state": {"method": "r²SCAN", "program": "our DFT code", "energy_above_hull_meV_per_atom": 48, "magnetic_order": "none"}, "notes_on_the_results": {"notes": ["Within 1.5 eV of the Fermi level the density of states, per eV and atom and averaged over about 0.1 eV, is highest (0.49) at +0.75 eV. Within 1.5 eV of the Fermi level it is lowest (0.35) at +0.25 eV."]}, "run_times": {"this_property": ["Our DFT code, r²SCAN single point with density of states (12 atoms, 192 k-points, 1,125-point k-mesh for the density of states): 20 s on 16 vCPUs (AMD EPYC)."]}}